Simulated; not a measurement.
{"formula": "Sc2CoCu", "space_group": "P4/mmm", "property": "magnetic ground state among collinear orders", "method": {"name": "r²SCAN", "program": "dft", "known_error": "On metals of V to Ni other than oxides and halides in our tests, it told rightly whether a magnet has a net moment or is an antiferromagnet in 82 of 96, made strong magnets' net moments 14% too large on average, and gave moments to 13 of 22 that have no magnetic order. Its competing phases and elements may have used any of our builds. Put on one zero, their energies agreed within 0.13 meV per atom in nine of ten, but about one magnetic run in fifty ended in another state."}, "notes": ["The moments are spins alone, and a site's is that within a sphere whose radius is about 0.4 of its atom's shortest bond.", "The polarisation is averaged over about 0.1 eV.", "Moments that are too large can reverse the polarisation's sign, as they do in iron.", "r²SCAN puts the magnetic metals Cr, Fe and Co too low in energy beside many of their compounds, so one that has been made can seem unstable, most of all where that element is among its competing phases.", "In our tests r²SCAN made most magnetic metals' net moments too large, a few by over half. A weak moment can be several times too large, and even a large one may not be real."], "caution": "Some of these results are doubtful; see the notes after them.", "structure": {"cell": {"a": 4.494, "c": 3.239}, "sites": [["Sc", "2e", 0, 0.5, 0.5], ["Co", "1a", 0, 0, 0], ["Cu", "1c", 0.5, 0.5, 0]], "relaxed_in": "r²SCAN", "starting_structure": "a calculated one from the Alexandria database"}, "values": {"magnetic_order": "ferromagnetic", "kind_of_order_is_decided_in_this_method": true, "net_moment_μB_per_formula_unit": 0.67, "magnetisation_T": 0.12, "site_moments_μB": {"Sc": -0.17, "Co": 1.4}, "spin_polarisation_at_fermi_level_percent": 4, "list_of_orders": [{"order": "parallel spins", "energy_meV_per_magnetic_atom": 0}, {"order": "spins opposed in none of the Co–Co pairs at 3.23 Å and all at 4.50 Å", "energy_meV_per_magnetic_atom": 2.1}, {"order": "spins opposed in none of the Co–Co pairs at 3.23 Å and 1/4 at 4.50 Å", "energy_meV_per_magnetic_atom": 8.4}, {"order": "spins opposed in none of the Co–Co pairs at 3.23 Å and half at 4.50 Å", "energy_meV_per_magnetic_atom": 14.9}, {"order": "spins opposed in all of the Co–Co pairs at 3.23 Å and all at 4.50 Å", "energy_meV_per_magnetic_atom": 48}]}, "ground_state": {"method": "r²SCAN", "program": "dft", "energy_above_hull_meV_per_atom": 29}, "notes_on_the_results": {"notes": ["By their coarse meshes of k-points, the list's energies can be several meV off.", "The crystal lies 29 meV per atom above another structure of this formula, one from Alexandria in space group P4/mmm too but with its atoms arranged differently.", "This is the lowest state found from 11 collinear starts. The list's distances and energies, per Co, are from rougher runs with fewer k-points, on the structure relaxed from parallel spins. With the two compared states relaxed and with the full k-points, the best other state lies 6.8 meV per Co higher. The list leaves out further states, from +58 up."]}}